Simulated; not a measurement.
{"reaction": "[Cu(H₂O)₆]²⁺ + SO₄²⁻ ⇌ [Cu(SO₄)(H₂O)₅] + H₂O", "what": "Binding of SO₄²⁻, to give Cu(II) with 1 × sulfate, at a net charge of 0", "ligand": {"name": "sulfate", "as_a_neutral_molecule": "H₂SO₄", "SMILES_without_its_movable_protons,_and_with_its_donors_numbered": "[O-:1]S([O-:2])(=[O:3])=[O:4]"}, "about": "An equilibrium in water at 25 °C and infinite dilution, of the sort that decides what wet etches, cleans and polishes dissolve and keep in solution. A complex here has one central atom, and is given in its lowest form found, with whatever number of bound waters that has. Ions and ligands are crossed to fill series, so many of these species would really precipitate, polymerise or react further, or form too slowly to be seen, and none of that is considered.", "series": ["Binding of SO₄²⁻, to give M(II) with 1 × sulfate, at a net charge of 0", "Binding of L, with a charge of −2, to give Cu(II) with 1 × L, at a net charge of 0", "Binding of SO₄²⁻, to give Cu(II) with n × sulfate, at a net charge of +2 − 2n"], "method": {"solvent": "There are two models of the water, both inside a continuum. The fuller one gives each solute 12 explicit outer waters, beyond any that are bound to its centre. The other has no outer waters. The continuum has no hydrogen bonds, and hydrates small or highly charged ions too weakly, so without outer waters a reaction that neutralises charge is often too favourable by many powers of ten.", "structures": "The learned potential OrbMol-v2, with a cheap continuum and corrections from DFT, searched the number of bound waters, the donors, the protons' places, the shape and the conformation. The lowest forms were then relaxed in B3LYP-D4 by PySCF, in C-PCM water with SMD's radii, with def2-SVP on H to F, def2-TZVP on heavier atoms (less the main groups' f functions), and diffuse functions on N, chalcogens and halogens. They were ranked by their free energy in ωB97M-V, the main method, less 8 kJ/mol for each bound water, which is our estimate of its gain from outer waters. The lowest was given outer waters, as were any close second and any likely form with one or two more bound waters, which may last only among outer ones. The lowest of those was then taken, by that method and the potential's vibrations, or by DFT's own where those were in doubt. It's used in every method. The model with no outer waters uses the form from which that cluster was begun, which needn't be its own lowest. Except under its clusters, a species is described below as it is with no outer waters.", "outer_waters": "The learned potential searched about 250 arrangements of the outer waters on that form, and B3LYP-D4 relaxed the whole of the likeliest cluster in which the solute keeps its protons and ligands. Its vibrations are from one-sided differences of DFT's forces, less the potential's estimate of their anharmonic error. A solute X has the chemical potential of X(H₂O)₁₂, less that of (H₂O)₁₂ at a twelfth of the liquid's concentration. One minimum so stands for the liquid's many arrangements. Bound waters may come off as it relaxes, which leaves more than 12 outer ones, and those further ones are subtracted at water's own chemical potential. The solute's conformation isn't searched again among the waters, so it may keep an inner hydrogen bond that they would really open. A free ligand, or an ion with only water's ligands, usually has the mean of two or three independent searches. Any CCSD(T) value with outer waters is ωB97M-V's, plus what CCSD(T) changes in the reaction without them, in which each proton is for this counted as H₃O⁺ less H₂O. There is none if a species has another form among the waters.", "free_energies": "All methods share the terms for nuclear motion: a rigid rotor with B3LYP-D4's unscaled harmonic vibrations, from differences of its forces, with Grimme's free-rotor entropy for modes under about 100 cm⁻¹. Small imaginary wavenumbers, which waters' nearly free turns often give, count as real. The terms include the spin's multiplicity and the symmetry number, which for a complex and its clusters is that of its donors on the nearest ideal polyhedron, halved if it's chiral and its ligand isn't. A linear complex has the whole molecule's, if that is larger. Other forms, conformers and orbital degeneracy aren't counted. Solutes are at 1 mol/L, and water is the pure liquid.", "energies": "Final energies are single points by PySCF, in the def2-TZVPD basis with density fitting, in SMD's continuum of water at 25 °C, with SMD18's radii for Br and I and at least 2 Å for each metal. Elements past Kr have def2's scalar-relativistic core potentials, and there is no other relativity, no spin–orbit coupling and no counterpoise correction. The second continuum is C-PCM, with 1.2 times the van der Waals radii (1.32 Å for H, and at least 2.4 Å for metals) and no surface tensions. The values in a vacuum are on the same structures. There most ions with two or more negative charges don't bind their last electrons, which only the basis holds in. Open shells are unrestricted. Several fillings of the centre's open shell were tried where its levels lie close.", "water": "With outer waters, a water molecule's chemical potential is the step from (H₂O)₁₂ to (H₂O)₁₃, by the means of about 16 searches of each. Without them, it's that of one molecule in the continuum, at 55.34 mol/L.", "properties": "Charges, spins and Wiberg's bond orders are of ωB97M-V's orbitals in SMD, in intrinsic atomic orbitals that are built on the free atoms' Hartree–Fock orbitals. The frontier levels are that calculation's too, where the lowest empty one is often a diffuse state, and the dipole is about the centre of mass.", "tests": "Of 464 species that were searched again with twice the starts, 13 came out over 14 kJ/mol lower with outer waters, which is 2.5 powers of ten in a constant, and 13 as much higher. The largest fall was 25 kJ/mol. Of 925 searches of outer waters on ions that had several, 1 ended over 25 kJ/mol above their middle one, or the lower of two. Such a stray is left out, but wouldn't be noticed in a complex with a ligand, which nearly always has only one. In 189 reactions with no outer waters, ωB97M-V/def2-QZVPPD was 2.9 kJ/mol from the main method on average (4.2% of their free energies' mean size). In 189 reactions with no outer waters, ωB97M-V by Psi4 was 0.9 kJ/mol from the main method on average (1.3% of their free energies' mean size).", "runs": "The runs below include those on rival forms, whose warnings needn't apply to the forms that are used."}, "results": [{"model": "with 12 outer waters", "equation": "[Cu(H₂O)₆]²⁺ + SO₄²⁻ ⇌ [Cu(SO₄)(H₂O)₅] + H₂O", "known_error": "Against 553 binding constants that were measured, or follow from measured constants, ωB97M-V's values with 12 outer waters were 2.5 powers of ten off on average (50% of their mean size), with a mean error of +1.8. The other methods' average misses were: PBE0-D3(BJ) 3.3, r²SCAN-D4 2.9, CCSD(T) 2.5 (on 131). Between like-charged cases that differ only in the ion or the ligand, the 2741 changes were off by 67% of their measured mean size, and 92% of the 1754 of a power of ten or more had the right sign. Within one oxidation state, the 2708 changes were off by 67% of their measured mean size, and 92% of the 1736 of a power of ten or more had the right sign. The check of ωB97M-V, whose marks were 2 powers of ten, 50% and 85%, was missed. For the 270 with a ligand that we class, like this one, as binding by one donor, the mean error was +0.3, with a standard deviation of 1.9. For the 77 with this case's charges, the mean error was +2.1, with a standard deviation of 2.1. For the 59 with this ion, the mean error was +2.8, with a standard deviation of 2.0. For the 24 with this ligand, the mean error was +0.9, with a standard deviation of 1.7.", "scatter": "Independent searches of one solute's outer waters scatter by about 6 kJ/mol, which here is a standard deviation of about 1.3 in the value.", "log₁₀ K of binding": {"ωB97M-V": 4.8, "PBE0-D3(BJ)": 6.6, "r²SCAN-D4": 6.0}, "agreement": "The 3 methods agree in sign, and span 1.8, or 37% of ωB97M-V's value. They share the structures and the model of the water, whose errors aren't in that spread."}, {"model": "with no outer waters", "equation": "[Cu(H₂O)₆]²⁺ + SO₄²⁻ ⇌ [Cu(SO₄)(H₂O)₅] + H₂O", "known_error": "Against 553 binding constants that were measured, or follow from measured constants, ωB97M-V's values with no outer waters were 9.3 powers of ten off on average (185% of their mean size), with a mean error of +9.3. The other methods' average misses were: PBE0-D3(BJ) 10.0, r²SCAN-D4 10.1, LC-ωPBE-D3(BJ) 10.4, CCSD(T) 9.1 (on 188). Between like-charged cases that differ only in the ion or the ligand, the 2741 changes were off by 121% of their measured mean size, and 93% of the 1754 of a power of ten or more had the right sign. Within one oxidation state, the 2708 changes were off by 120% of their measured mean size, and 93% of the 1736 of a power of ten or more had the right sign. The check of ωB97M-V, whose marks were 2 powers of ten, 50% and 85%, was missed. For the 270 with a ligand that we class, like this one, as binding by one donor, the mean error was +6.9, with a standard deviation of 5.1. For the 77 with this case's charges, the mean error was +10.2, with a standard deviation of 3.4. For the 59 with this ion, the mean error was +9.6, with a standard deviation of 5.4. For the 24 with this ligand, the mean error was +8.6, with a standard deviation of 3.5.", "log₁₀ K of binding": {"ωB97M-V": 11.7, "PBE0-D3(BJ)": 12.9, "r²SCAN-D4": 14.3, "LC-ωPBE-D3(BJ)": 12.1}, "agreement": "The 4 methods agree in sign, and span 2.6, or 22% of ωB97M-V's value. They share the structures and the model of the water, whose errors aren't in that spread.", "in_another_continuum": {"ωB97M-V in C-PCM": 18.3}}], "free_energy's_parts_kJ_per_mol": {"ωB97M-V energy in a vacuum": -1630.9, "ωB97M-V SMD solvation": 1546.0, "B3LYP-D4 nuclear motion, with spin and symmetry": 18.0, "total with no outer waters": -66.9, "ωB97M-V change to the model with outer waters": 39.6, "total with 12 outer waters": -27.3}, "species": [{"species": "[Cu(H₂O)₆]²⁺", "spin": "doublet", "spins_tried": ["doublet"], "ωB97M-V_⟨S²⟩": 0.751, "coordination_number": 6, "shape": "octahedral", "bonds_to_the_centre": [{"donor": "H₂O", "B3LYP-D4_lengths_Å": [2.022, 2.025, 2.027, 2.028, 2.302, 2.309], "ωB97M-V_bond_orders": [0.18, 0.18, 0.18, 0.18, 0.07, 0.07]}], "ωB97M-V_charges_e": {"Cu": 1.49, "H₂O, on average": 0.09}, "ωB97M-V_spin_on_the_centre": 0.81, "most_positive_proton": {"on": "O", "ωB97M-V_charge_e": 0.442, "B3LYP-D4_bond_length_Å": 0.973}, "ωB97M-V_levels_eV": {"highest filled": -11.1, "lowest empty": -1.126}, "ωB97M-V_dipole_D": 3.8, "ωB97M-V_SMD_solvation_energy_kJ_per_mol": -919.8, "B3LYP-D4_zero_point_energy_kJ_per_mol": 385.2, "B3LYP-D4_symmetric_stretch_of_the_bonds_to_the_centre_cm⁻¹": 373, "symmetry_number": 24, "searched": {"relaxations by the learned potential": 264, "constitutions ranked by DFT": 8, "forms that DFT began to relax": 6}, "other_forms": [{"form": "[Cu(H₂O)₅]²⁺", "spin": "doublet", "shape": "square pyramidal", "donors": {"H₂O": 5}, "free_energy_above_it_with_no_outer_waters_kJ_per_mol": {"ωB97M-V": 5.5, "PBE0-D3(BJ)": 2.9, "r²SCAN-D4": 5.8, "LC-ωPBE-D3(BJ)": -0.2}}, {"form": "[Cu(H₂O)₄]²⁺", "spin": "doublet", "shape": "square planar", "donors": {"H₂O": 4}, "free_energy_above_it_with_no_outer_waters_kJ_per_mol": {"ωB97M-V": 33.1, "PBE0-D3(BJ)": 29.0, "r²SCAN-D4": 35.6, "LC-ωPBE-D3(BJ)": 23.6}}], "its_clusters_with_outer_waters": [{"hydrogen_bonds_given_to_the_outer_waters": 12, "hydrogen_bonds_taken_from_them": 5, "ωB97M-V_charge_on_them_e": 0.58, "B3LYP-D4_bonds_to_the_centre_Å": {"H₂O": [2.018, 2.023, 2.03, 2.035, 2.403, 2.435]}, "ωB97M-V_chemical_potential_less_that_with_no_outer_waters_kJ_per_mol": -25.5}, {"hydrogen_bonds_given_to_the_outer_waters": 12, "hydrogen_bonds_taken_from_them": 4, "ωB97M-V_charge_on_them_e": 0.6, "B3LYP-D4_bonds_to_the_centre_Å": {"H₂O": [1.963, 1.994, 2.066, 2.082, 2.33, 2.508]}, "ωB97M-V_chemical_potential_less_that_with_no_outer_waters_kJ_per_mol": -27.8}, {"hydrogen_bonds_given_to_the_outer_waters": 12, "hydrogen_bonds_taken_from_them": 4, "ωB97M-V_charge_on_them_e": 0.62, "B3LYP-D4_bonds_to_the_centre_Å": {"H₂O": [2.004, 2.019, 2.022, 2.033, 2.425, 2.428]}, "ωB97M-V_chemical_potential_less_that_with_no_outer_waters_kJ_per_mol": -25.9}]}, {"species": "SO₄²⁻", "spin": "singlet", "ωB97M-V_most_negative_donor's_charge_e": -1.14, "ωB97M-V_levels_eV": {"highest filled": -9.054, "lowest empty": 1.174}, "ωB97M-V_dipole_D": 0.01, "ωB97M-V_SMD_solvation_energy_kJ_per_mol": -984.4, "B3LYP-D4_zero_point_energy_kJ_per_mol": 39.5, "symmetry_number": 12, "searched": {"relaxations by the learned potential": 176, "constitutions ranked by DFT": 1, "forms that DFT began to relax": 1}, "its_clusters_with_outer_waters": [{"hydrogen_bonds_given_to_the_outer_waters": 0, "hydrogen_bonds_taken_from_them": 10, "ωB97M-V_charge_on_them_e": -0.57, "ωB97M-V_chemical_potential_less_that_with_no_outer_waters_kJ_per_mol": -30.4}, {"hydrogen_bonds_given_to_the_outer_waters": 0, "hydrogen_bonds_taken_from_them": 9, "ωB97M-V_charge_on_them_e": -0.55, "ωB97M-V_chemical_potential_less_that_with_no_outer_waters_kJ_per_mol": -24.2}, {"hydrogen_bonds_given_to_the_outer_waters": 0, "hydrogen_bonds_taken_from_them": 10, "ωB97M-V_charge_on_them_e": -0.57, "ωB97M-V_chemical_potential_less_that_with_no_outer_waters_kJ_per_mol": -30.1}]}, {"species": "[Cu(SO₄)(H₂O)₅]", "spin": "doublet", "spins_tried": ["doublet"], "ωB97M-V_⟨S²⟩": 0.751, "coordination_number": 6, "shape": "octahedral", "opposite_each_other": ["H₂O and H₂O", "H₂O and H₂O", "H₂O and sulfuryl O of SO₄"], "bonds_to_the_centre": [{"donor": "sulfuryl O of SO₄", "B3LYP-D4_lengths_Å": [1.966], "ωB97M-V_bond_orders": [0.24]}, {"donor": "H₂O", "B3LYP-D4_lengths_Å": [2.033, 2.036, 2.055, 2.346, 2.373], "ωB97M-V_bond_orders": [0.18, 0.16, 0.16, 0.07, 0.07]}], "ωB97M-V_charges_e": {"Cu": 1.45, "SO₄": -1.66, "H₂O, on average": 0.04}, "ωB97M-V_spin_on_the_centre": 0.79, "most_positive_proton": {"on": "O", "ωB97M-V_charge_e": 0.439, "B3LYP-D4_bond_length_Å": 0.972}, "ωB97M-V_levels_eV": {"highest filled": -9.974, "lowest empty": -0.753}, "ωB97M-V_dipole_D": 27.13, "ωB97M-V_SMD_solvation_energy_kJ_per_mol": -327.4, "B3LYP-D4_zero_point_energy_kJ_per_mol": 367.9, "symmetry_number": 4, "searched": {"relaxations by the learned potential": 660, "constitutions ranked by DFT": 68, "forms that DFT began to relax": 9}, "other_forms": [{"form": "[Cu(SO₄)(H₂O)₄]", "spin": "doublet", "shape": "square pyramidal", "donors": {"sulfuryl O of SO₄": 1, "H₂O": 4}, "free_energy_above_it_with_no_outer_waters_kJ_per_mol": {"ωB97M-V": -3.0, "PBE0-D3(BJ)": -6.2, "r²SCAN-D4": -4.0, "LC-ωPBE-D3(BJ)": -9.0}}, {"form": "[Cu(SO₄)(H₂O)₃]", "spin": "doublet", "shape": "square pyramidal", "donors": {"sulfuryl O of SO₄": 2, "H₂O": 3}, "free_energy_above_it_with_no_outer_waters_kJ_per_mol": {"ωB97M-V": -1.3, "PBE0-D3(BJ)": -3.1, "r²SCAN-D4": -1.9, "LC-ωPBE-D3(BJ)": -10.9}}], "B3LYP-D4_harmonic_wavenumbers_cm⁻¹": "19i 46 51 72 73 95 108 109 127 139 154 161 175 181 189 198 201 254 298 303 328 362 369 378 400 434 441 469 505 513 570 596 615 627 645 658 779 912 970 989 1072 1150 1574 1576 1577 1586 1599 3163 3404 3735 3737 3766 3788 3809 3811 3814 3844", "B3LYP-D4_atoms_Å": "Cu 0.000 0.000 0.000; O -0.069 -1.307 1.467; S 1.087 -2.227 1.862; O 2.233 -1.380 2.264; O 0.622 -3.073 2.960; O 1.443 -3.031 0.662; O -2.163 -0.572 -0.708; O -0.861 1.365 1.273; O 0.762 -1.385 -1.279; O 0.034 1.383 -1.493; O 2.183 0.743 0.559; H -2.810 0.140 -0.580; H -2.207 -0.776 -1.655; H -0.463 2.250 1.223; H -0.745 1.080 2.196; H 1.115 -2.116 -0.695; H 1.519 -1.046 -1.783; H -0.778 1.915 -1.546; H 0.758 2.024 -1.386; H 2.359 0.059 1.250; H 2.141 1.584 1.040", "forms_compared_with_outer_waters": {"about": "Each is from its own search, and as DFT left it. Their free energies are by ωB97M-V and the learned potential's vibrations, and are unsure by about 10 kJ/mol. ", "forms": [{"form": "[Cu(SO₄)(H₂O)₅]", "spin": "doublet", "shape": "octahedral", "donors": {"sulfuryl O of SO₄": 1, "H₂O": 5}, "free_energy_kJ_per_mol": 0}, {"form": "[Cu(SO₄)(H₂O)₄]", "spin": "doublet", "shape": "square pyramidal", "donors": {"sulfuryl O of SO₄": 1, "H₂O": 4}, "free_energy_kJ_per_mol": 8}]}, "its_clusters_with_outer_waters": [{"hydrogen_bonds_given_to_the_outer_waters": 8, "hydrogen_bonds_taken_from_them": 6, "ωB97M-V_charge_on_them_e": 0.2, "B3LYP-D4_bonds_to_the_centre_Å": {"sulfuryl O of SO₄": [1.983], "H₂O": [1.996, 2.007, 2.042, 2.378, 2.573]}, "ωB97M-V_chemical_potential_less_that_with_no_outer_waters_kJ_per_mol": -24.1}], "the_first_cluster's_B3LYP-D4_atoms_Å": "Cu 0.000 0.000 0.000; O 0.015 -1.378 1.426; S 1.098 -2.382 1.752; O 2.299 -1.655 2.230; O 0.551 -3.245 2.824; O 1.418 -3.163 0.541; O -2.211 -0.537 -0.691; O -0.733 1.344 1.299; O 0.801 -1.287 -1.298; O -0.093 1.402 -1.482; O 2.333 0.750 0.784; H -2.544 0.364 -0.896; H -2.158 -0.997 -1.565; H -0.051 1.638 1.956; H -1.496 1.005 1.835; H 1.174 -2.061 -0.813; H 1.496 -0.921 -1.913; H -0.901 1.953 -1.337; H 0.720 1.963 -1.503; H 2.550 -0.104 1.214; H 2.088 1.337 1.533; O -3.495 -1.754 1.412; H -2.966 -2.524 1.727; H -3.040 -1.421 0.602; O 2.495 2.132 -1.519; H 3.038 2.934 -1.492; H 2.623 1.672 -0.654; O -2.115 -3.951 2.412; H -2.147 -4.706 1.806; H -1.157 -3.761 2.532; O -0.700 -1.547 4.731; H -1.351 -1.054 4.207; H -0.330 -2.204 4.103; O 2.432 -0.159 -3.109; H 2.584 0.704 -2.665; H 1.650 0.001 -3.677; O -3.929 2.688 1.213; H -3.628 1.942 1.785; H -3.646 3.490 1.678; O -2.928 0.541 2.643; H -3.184 -0.363 2.303; H -3.000 0.513 3.609; O -2.641 2.210 -1.129; H -3.101 2.468 -0.287; H -3.183 2.561 -1.851; O 1.712 -0.105 4.515; H 2.027 -0.658 3.765; H 0.842 -0.509 4.737; O -1.957 -1.728 -3.151; H -2.774 -1.734 -3.672; H -1.381 -1.050 -3.580; O 1.251 2.038 2.973; H 1.369 2.889 3.419; H 1.409 1.323 3.650; O -0.226 0.255 -4.004; H -0.530 0.889 -4.670; H -0.251 0.738 -3.145"}], "run_times": ["a search by a learned potential (OrbMol-v2, with a cheap continuum), with single points by B3LYP-D4 in C-PCM water in PySCF, 3 runs (3 to 19 atoms): 18 to 197 s each on 8 vCPUs (AMD EPYC).", "relaxation of the likeliest forms by B3LYP-D4 in C-PCM water, in PySCF (19 atoms): 597 s on 8 vCPUs (AMD EPYC).", "a search by a learned potential (OrbMol-v2, with a cheap continuum), with single points and forces by B3LYP-D4 in C-PCM water in PySCF (19 atoms): 230 s on 8 vCPUs (AMD EPYC).", "relaxation of the likeliest forms by B3LYP-D4 in C-PCM water, in PySCF, 2 runs (3 to 5 atoms): 17 to 28 s each on 4 vCPUs (AMD EPYC).", "vibrations by B3LYP-D4 in C-PCM water, in PySCF, 2 runs (3 to 5 atoms): 5 to 33 s each on 4 vCPUs (AMD EPYC).", "def2-TZVPD single points in PySCF, in four functionals in SMD water, and in ωB97M-V also in C-PCM and a vacuum, 10 runs (3 to 21 atoms): 11 to 1,309 s each on 4 vCPUs (AMD EPYC, Intel Xeon).", "vibrations by B3LYP-D4 in C-PCM water, in PySCF, 6 runs (13 to 21 atoms): 98 to 786 s each on 16 vCPUs (AMD EPYC, Intel Xeon).", "a search of outer waters by a learned potential (OrbMol-v2, with a cheap continuum), 8 runs (41 to 57 atoms): 584 to 1,164 s each on 32 vCPUs (AMD EPYC, Intel Xeon).", "relaxation with outer waters by B3LYP-D4 in C-PCM water, in PySCF, 6 runs (41 to 55 atoms): 546 to 1,263 s each on 16 vCPUs (AMD EPYC, Intel Xeon).", "vibrations with outer waters by B3LYP-D4 in C-PCM water, in PySCF, 16 runs (41 to 57 atoms): 1,433 to 2,780 s each on 32 vCPUs (AMD EPYC, Intel Xeon).", "def2-TZVPD single points in PySCF, in three functionals in SMD water, 6 runs (41 to 55 atoms): 486 to 1,498 s each on 16 vCPUs (AMD EPYC).", "a search by a learned potential (OrbMol-v2, with a cheap continuum), with single points by B3LYP-D4 in C-PCM water in PySCF (21 atoms): 499 s on 16 vCPUs (Intel Xeon).", "relaxation of the likeliest forms by B3LYP-D4 in C-PCM water, in PySCF (21 atoms): 815 s on 16 vCPUs (AMD EPYC).", "a search by a learned potential (OrbMol-v2, with a cheap continuum), with single points and forces by B3LYP-D4 in C-PCM water in PySCF, 2 runs (21 atoms): 398 to 618 s each on 16 vCPUs (AMD EPYC).", "relaxation with outer waters by B3LYP-D4 in C-PCM water, in PySCF, 2 runs (54 to 57 atoms): 1,423 to 1,482 s each on 32 vCPUs (AMD EPYC).", "def2-TZVPD single points in PySCF, in three functionals in SMD water, 2 runs (54 to 57 atoms): 1,546 to 1,673 s each on 32 vCPUs (AMD EPYC, Intel Xeon)."]}